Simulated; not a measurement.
{"series": "Ions by the loss of Me from MMe2(NEtMe), in the gas", "what_changes": "the central atom, M", "about": "These values are gathered from the members' own records, and the series may have further members that aren't given here. A pair of members is compared in the methods that have both. The methods disagree on it if two put it in opposite orders, each by more than any stated margin, and it's otherwise too close to tell if one is within that margin. Signs are counted likewise. A percentage is null where the mean size is within the margin. Agreement between methods doesn't show that they're right.", "quantities": [{"quantity": "the threshold at 0 K of dissociative attachment, with the electron on what is lost, in eV", "methods_and_checks": ["A threshold is the least energy that an electron has to bring for the parts at rest, with no barrier or resonance calculated, and a negative one means that the step gives out energy. Single points in PySCF, in a triple-zeta basis with diffuse functions (quadruple zeta for CCSD(T)), on ωB97X-D3(BJ) structures, with a shared spin–orbit shift and, unless the value is vertical, zero-point energy. A member may never have been made. Each ion has the lowest form that any start reached. Other isomers weren't searched for, and may lie lower. Thresholds of attachment aren't checked against measurements."], "members": [{"member": "e⁻ + BMe2(NEtMe) → BMe(NEtMe) + CH3⁻", "ωB97M-V": 4.37, "PBE0-D3(BJ)": 4.28, "r²SCAN-D4": 4.1, "B2GP-PLYP-D3(BJ)": 4.29, "CCSD(T)": 4.27}, {"member": "e⁻ + AlMe2(NEtMe) → AlMe(NEtMe) + CH3⁻", "ωB97M-V": 3.65, "PBE0-D3(BJ)": 3.49, "r²SCAN-D4": 3.41, "B2GP-PLYP-D3(BJ)": 3.54, "CCSD(T)": 3.52}, {"member": "e⁻ + GaMe2(NEtMe) → GaMe(NEtMe) + CH3⁻", "ωB97M-V": 3.25, "PBE0-D3(BJ)": 3.25, "r²SCAN-D4": 3.14, "B2GP-PLYP-D3(BJ)": 3.28, "CCSD(T)": 3.27}, {"member": "e⁻ + InMe2(NEtMe) → InMe(NEtMe) + CH3⁻", "ωB97M-V": 2.7, "PBE0-D3(BJ)": 2.68, "r²SCAN-D4": 2.53, "B2GP-PLYP-D3(BJ)": 2.69, "CCSD(T)": 2.68}, {"member": "e⁻ + SiMe2(NEtMe) → SiMe(NEtMe) + CH3⁻", "ωB97M-V": 1.9, "PBE0-D3(BJ)": 2.25, "r²SCAN-D4": 2.25, "B2GP-PLYP-D3(BJ)": 2.07, "CCSD(T)": 1.93}, {"member": "e⁻ + PMe2(NEtMe) → PMe(NEtMe) + CH3⁻", "ωB97M-V": 2.94, "PBE0-D3(BJ)": 2.93, "r²SCAN-D4": 2.78, "B2GP-PLYP-D3(BJ)": 2.9, "CCSD(T)": 2.89}, {"member": "e⁻ + AsMe2(NEtMe) → AsMe(NEtMe) + CH3⁻", "ωB97M-V": 2.56, "PBE0-D3(BJ)": 2.6, "r²SCAN-D4": 2.47, "B2GP-PLYP-D3(BJ)": 2.57, "CCSD(T)": 2.56}, {"member": "e⁻ + SbMe2(NEtMe) → SbMe(NEtMe) + CH3⁻", "ωB97M-V": 2.4, "PBE0-D3(BJ)": 2.45, "r²SCAN-D4": 2.32, "B2GP-PLYP-D3(BJ)": 2.42, "CCSD(T)": 2.39}], "agreement": {"margin": 0.05, "all methods": {"on_each_member's_sign": {"agree": 8, "disagree": 0}, "on_each_pair's_order": {"agree": 28, "disagree": 0}}, "PBE0-D3(BJ) against ωB97M-V": {"on_each_member's_sign": {"agree": 8, "disagree": 0}, "on_each_pair's_order": {"agree": 28, "disagree": 0}, "mean_difference": 0.02, "mean_absolute_difference_as_percent_of_the_mean_size": 3.0, "mean_absolute_difference_in_changes_between_members_as_percent_of_their_mean_size": 17.3}, "r²SCAN-D4 against ωB97M-V": {"on_each_member's_sign": {"agree": 8, "disagree": 0}, "on_each_pair's_order": {"agree": 28, "disagree": 0}, "mean_difference": -0.0963, "mean_absolute_difference_as_percent_of_the_mean_size": 6.2, "mean_absolute_difference_in_changes_between_members_as_percent_of_their_mean_size": 21.0}, "B2GP-PLYP-D3(BJ) against ωB97M-V": {"on_each_member's_sign": {"agree": 8, "disagree": 0}, "on_each_pair's_order": {"agree": 28, "disagree": 0}, "mean_difference": -0.00125, "mean_absolute_difference_as_percent_of_the_mean_size": 2.0, "mean_absolute_difference_in_changes_between_members_as_percent_of_their_mean_size": 10.5}, "CCSD(T) against ωB97M-V": {"on_each_member's_sign": {"agree": 8, "disagree": 0}, "on_each_pair's_order": {"agree": 28, "disagree": 0}, "mean_difference": -0.0325, "mean_absolute_difference_as_percent_of_the_mean_size": 1.5, "mean_absolute_difference_in_changes_between_members_as_percent_of_their_mean_size": 7.3}}}, {"quantity": "the threshold at 0 K of dissociative ionisation, in eV", "methods_and_checks": ["A threshold is the least energy that an electron has to bring for the parts at rest, with no barrier or resonance calculated, and a negative one means that the step gives out energy. Single points in PySCF, in a triple-zeta basis with diffuse functions (quadruple zeta for CCSD(T)), on ωB97X-D3(BJ) structures, with a shared spin–orbit shift and, unless the value is vertical, zero-point energy. A member may never have been made. Each ion has the lowest form that any start reached. Other isomers weren't searched for, and may lie lower. The check that follows covers only the members that are marked as within it. On 16 measured thresholds of dissociative ionisation (of halomethanes, three hydrides and three carbonyls), ωB97M-V is off by a mean of 0.25 eV (2.1%), which passes the limit of 3% that was set beforehand, as do its trends."], "members": [{"member": "e⁻ + BMe2(NEtMe) → BMe(NEtMe)⁺ + CH3 + 2 e⁻", "ωB97M-V": 9.81, "PBE0-D3(BJ)": 9.8, "r²SCAN-D4": 9.62, "B2GP-PLYP-D3(BJ)": 9.72, "CCSD(T)": 9.89}, {"member": "e⁻ + AlMe2(NEtMe) → AlMe(NEtMe)⁺ + CH3 + 2 e⁻", "ωB97M-V": 9.42, "PBE0-D3(BJ)": 9.33, "r²SCAN-D4": 9.24, "B2GP-PLYP-D3(BJ)": 9.38, "CCSD(T)": 9.5}, {"member": "e⁻ + InMe2(NEtMe) → InMe(NEtMe)⁺ + CH3 + 2 e⁻", "ωB97M-V": 8.64, "PBE0-D3(BJ)": 8.49, "r²SCAN-D4": 8.36, "B2GP-PLYP-D3(BJ)": 8.5, "CCSD(T)": 8.65}, {"member": "e⁻ + SiMe2(NEtMe) → SiMe(NEtMe)⁺ + CH3 + 2 e⁻", "ωB97M-V": 9.44, "PBE0-D3(BJ)": 9.43, "r²SCAN-D4": 9.28, "B2GP-PLYP-D3(BJ)": 9.36, "CCSD(T)": 9.5}, {"member": "e⁻ + PMe2(NEtMe) → PMe(NEtMe)⁺ + CH3 + 2 e⁻", "ωB97M-V": 9.04, "PBE0-D3(BJ)": 9.06, "r²SCAN-D4": 8.85, "B2GP-PLYP-D3(BJ)": 8.92, "CCSD(T)": 9.02}, {"member": "e⁻ + AsMe2(NEtMe) → AsMe(NEtMe)⁺ + CH3 + 2 e⁻", "ωB97M-V": 8.89, "PBE0-D3(BJ)": 8.84, "r²SCAN-D4": 8.64, "B2GP-PLYP-D3(BJ)": 8.71, "CCSD(T)": 8.82}, {"member": "e⁻ + SbMe2(NEtMe) → SbMe(NEtMe)⁺ + CH3 + 2 e⁻", "ωB97M-V": 8.79, "PBE0-D3(BJ)": 8.67, "r²SCAN-D4": 8.47, "B2GP-PLYP-D3(BJ)": 8.58, "CCSD(T)": 8.68}], "agreement": {"margin": 0.05, "all methods": {"on_each_member's_sign": {"agree": 7, "disagree": 0}, "on_each_pair's_order": {"agree": 19, "disagree": 0, "too_close_to_tell": 2}}, "PBE0-D3(BJ) against ωB97M-V": {"on_each_member's_sign": {"agree": 7, "disagree": 0}, "on_each_pair's_order": {"agree": 20, "disagree": 0, "too_close_to_tell": 1}, "mean_difference": -0.0586, "mean_absolute_difference_as_percent_of_the_mean_size": 0.7, "mean_absolute_difference_in_changes_between_members_as_percent_of_their_mean_size": 15.2}, "r²SCAN-D4 against ωB97M-V": {"on_each_member's_sign": {"agree": 7, "disagree": 0}, "on_each_pair's_order": {"agree": 20, "disagree": 0, "too_close_to_tell": 1}, "mean_difference": -0.224, "mean_absolute_difference_as_percent_of_the_mean_size": 2.5, "mean_absolute_difference_in_changes_between_members_as_percent_of_their_mean_size": 13.9}, "B2GP-PLYP-D3(BJ) against ωB97M-V": {"on_each_member's_sign": {"agree": 7, "disagree": 0}, "on_each_pair's_order": {"agree": 20, "disagree": 0, "too_close_to_tell": 1}, "mean_difference": -0.123, "mean_absolute_difference_as_percent_of_the_mean_size": 1.3, "mean_absolute_difference_in_changes_between_members_as_percent_of_their_mean_size": 14.2}, "CCSD(T) against ωB97M-V": {"on_each_member's_sign": {"agree": 7, "disagree": 0}, "on_each_pair's_order": {"agree": 19, "disagree": 0, "too_close_to_tell": 2}, "mean_difference": 0.00429, "mean_absolute_difference_as_percent_of_the_mean_size": 0.7, "mean_absolute_difference_in_changes_between_members_as_percent_of_their_mean_size": 17.8}}}, {"quantity": "the threshold at 0 K of dissociative attachment, with the electron on what remains, in eV", "methods_and_checks": ["A threshold is the least energy that an electron has to bring for the parts at rest, with no barrier or resonance calculated, and a negative one means that the step gives out energy. Single points in PySCF, in a triple-zeta basis with diffuse functions (quadruple zeta for CCSD(T)), on ωB97X-D3(BJ) structures, with a shared spin–orbit shift and, unless the value is vertical, zero-point energy. A member may never have been made. Each ion has the lowest form that any start reached. Other isomers weren't searched for, and may lie lower. Thresholds of attachment aren't checked against measurements."], "members": [{"member": "e⁻ + BMe2(NEtMe) → BMe(NEtMe)⁻ + CH3", "ωB97M-V": 4.48, "PBE0-D3(BJ)": 4.45, "r²SCAN-D4": 4.24, "B2GP-PLYP-D3(BJ)": 4.43, "CCSD(T)": 4.32}, {"member": "e⁻ + AlMe2(NEtMe) → AlMe(NEtMe)⁻ + CH3", "ωB97M-V": 2.62, "PBE0-D3(BJ)": 2.51, "r²SCAN-D4": 2.43, "B2GP-PLYP-D3(BJ)": 2.58, "CCSD(T)": 2.49}, {"member": "e⁻ + InMe2(NEtMe) → InMe(NEtMe)⁻ + CH3", "ωB97M-V": 1.15, "PBE0-D3(BJ)": 1.1, "r²SCAN-D4": 0.88, "B2GP-PLYP-D3(BJ)": 1.06, "CCSD(T)": 1.07}, {"member": "e⁻ + PMe2(NEtMe) → PMe(NEtMe)⁻ + CH3", "ωB97M-V": 2.49, "PBE0-D3(BJ)": 2.47, "r²SCAN-D4": 2.26, "B2GP-PLYP-D3(BJ)": 2.43, "CCSD(T)": 2.39}, {"member": "e⁻ + AsMe2(NEtMe) → AsMe(NEtMe)⁻ + CH3", "ωB97M-V": 1.91, "PBE0-D3(BJ)": 1.91, "r²SCAN-D4": 1.71, "B2GP-PLYP-D3(BJ)": 1.88, "CCSD(T)": 1.84}, {"member": "e⁻ + SbMe2(NEtMe) → SbMe(NEtMe)⁻ + CH3", "ωB97M-V": 1.52, "PBE0-D3(BJ)": 1.53, "r²SCAN-D4": 1.37, "B2GP-PLYP-D3(BJ)": 1.51, "CCSD(T)": 1.46}], "agreement": {"margin": 0.05, "all methods": {"on_each_member's_sign": {"agree": 6, "disagree": 0}, "on_each_pair's_order": {"agree": 14, "disagree": 0, "too_close_to_tell": 1}}, "PBE0-D3(BJ) against ωB97M-V": {"on_each_member's_sign": {"agree": 6, "disagree": 0}, "on_each_pair's_order": {"agree": 14, "disagree": 0, "too_close_to_tell": 1}, "mean_difference": -0.0333, "mean_absolute_difference_as_percent_of_the_mean_size": 1.6, "mean_absolute_difference_in_changes_between_members_as_percent_of_their_mean_size": 3.7}, "r²SCAN-D4 against ωB97M-V": {"on_each_member's_sign": {"agree": 6, "disagree": 0}, "on_each_pair's_order": {"agree": 15, "disagree": 0}, "mean_difference": -0.213, "mean_absolute_difference_as_percent_of_the_mean_size": 9.0, "mean_absolute_difference_in_changes_between_members_as_percent_of_their_mean_size": 3.8}, "B2GP-PLYP-D3(BJ) against ωB97M-V": {"on_each_member's_sign": {"agree": 6, "disagree": 0}, "on_each_pair's_order": {"agree": 15, "disagree": 0}, "mean_difference": -0.0467, "mean_absolute_difference_as_percent_of_the_mean_size": 2.0, "mean_absolute_difference_in_changes_between_members_as_percent_of_their_mean_size": 2.4}, "CCSD(T) against ωB97M-V": {"on_each_member's_sign": {"agree": 6, "disagree": 0}, "on_each_pair's_order": {"agree": 15, "disagree": 0}, "mean_difference": -0.1, "mean_absolute_difference_as_percent_of_the_mean_size": 4.2, "mean_absolute_difference_in_changes_between_members_as_percent_of_their_mean_size": 3.4}}}]}